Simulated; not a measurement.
{"formula": "KMnInF6", "space_group": "P-31c", "property": "magnetic ground state among collinear orders", "method": {"name": "r²SCAN+U (U = 1.7 eV on Mn)", "program": "dft", "known_error": "On oxides and halides with a U in our tests, it told rightly whether a magnet has a net moment or is an antiferromagnet in 158 of 184, missed measured ordered moments by 0.3 μB on average, and gave an order to 10 of 11 that really have none. Its competing phases and elements may have used any of our builds. Put on one zero, their energies agreed within 0.13 meV per atom in nine of ten, but about one magnetic run in fifty ended in another state."}, "notes": ["The moments are spins alone, and a site's is that within a sphere whose radius is about 0.4 of its atom's shortest bond.", "In our tests on five chlorides and bromides, the gap in r²SCAN with a U was up to 1.5 eV too narrow. We have tested no fluoride, whose gap may be several eV too narrow."], "caution": "Some of these results are doubtful; see the notes after them.", "structure": {"cell": {"a": 5.667, "c": 11.02}, "sites": [["K", "2b", 0, 0, 0], ["Mn", "2c", "1/3", "2/3", 0.25], ["In", "2d", "2/3", "1/3", 0.25], ["F", "12i", 0.0057, 0.3766, 0.6483]], "relaxed_in": "r²SCAN+U (U = 1.7 eV on Mn)", "starting_structure": "a calculated one from the Alexandria database"}, "values": {"magnetic_order": "ferromagnetic", "kind_of_order_is_decided_in_this_method": false, "net_moment_μB_per_formula_unit": 5.0, "magnetisation_T": 0.38, "site_moments_μB": {"Mn": 4.28}, "list_of_orders": [{"order": "parallel spins", "energy_meV_per_magnetic_atom": 0}, {"order": "spins opposed in none of the Mn–Mn pairs at 5.67 Å and half at 6.41 Å", "energy_meV_per_magnetic_atom": 0.0}, {"order": "spins opposed in none of the Mn–Mn pairs at 5.67 Å and all at 6.41 Å", "energy_meV_per_magnetic_atom": 0.0}, {"order": "spins opposed in 2/3 of the Mn–Mn pairs at 5.67 Å and 1/3 at 6.41 Å", "energy_meV_per_magnetic_atom": 0.1}]}, "ground_state": {"method": "r²SCAN+U", "program": "dft", "energy_above_hull_meV_per_atom": 25}, "notes_on_the_results": {"notes": ["By their coarse meshes of k-points, the list's energies can be several meV off.", "The lowest orders that were compared lie within 1 meV per magnetic atom of each other, so in this method the crystal would order only below about 10 K, if at all, unless other pairs of spins couple more strongly.", "The magnetic order is undecided, since the lowest states are too close to rank with confidence. One of them has opposed spins and no net moment, and the values are for another.", "This is the lowest state found from six collinear starts. The list's distances and energies, per Mn, are from rougher runs with fewer k-points, on the structure relaxed from parallel spins. The gap depends on the order: in r²SCAN+U and on the same k-points, another state, with opposed spins and no net moment, has a gap that is 0.11 eV wider. The list leaves out further states, from +0.1 up."]}}